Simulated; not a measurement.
{"formula": "MgAl2C2", "space_group": "P-3m1", "property": "point defect", "of": {"defect": "B on C's site"}, "method": {"name": "HSE06 supercell at one k-point, with the atoms held where r²SCAN left them after a search in PBEsol, and corrected for its size", "program": "VASP 6.6.1, with our DFT code for the band gap and the permittivities, and pydefect 0.10.1 for the correction", "known_error": "Only two deep acceptors' levels were checked, which were 0.06 and 0.13 eV deeper than measured."}, "notes": ["Charges from +3 to −1 were calculated, in a supercell of 90 atoms whose images lie 10.1 Å apart. There, at one mean-value k-point, away from Γ, VASP relaxed 16 defect structures with PBEsol, and then, with r²SCAN, the best at each charge that the defect held. A relaxation stops, often at its first step in the second functional, once it is predicted to gain under 4 meV more in the first or 8 meV in the second, and that gain is counted. One that runs out of steps may have up to 50 meV left. The size correction (after Kumagai and Oba) uses a static permittivity of 15 to 30 by axis.", "Each charge's spin was chosen at a k-point that splits degenerate levels, and in PBEsol unless another came close there, so a higher one may be the true one. Only the nearest neighbours are listed, so longer bonds may be left out.", "The remaining notes are on the crystal's structure and ground state.", "The gap in r²SCAN is typically 20 to 30% too narrow, by our tests."], "caution": "Some of these results are doubtful; see the notes after them.", "values": {"host_band_gap_eV": 2.49, "stable_charges": [1, 0, -1], "transition_levels": [{"charges": "+1/0", "above_valence_band_eV": 0.18, "below_conduction_band_eV": 2.32}, {"charges": "0/-1", "above_valence_band_eV": 0.46, "below_conduction_band_eV": 2.04}]}, "structure": {"cell": {"a": 3.373, "c": 5.785}, "sites": [["Mg", "1a", 0, 0, 0], ["Al", "2d", "1/3", "2/3", 0.3506], ["C", "2d", "1/3", "2/3", 0.7296]], "relaxed_in": "r²SCAN", "starting_structure": "a measured one from the Crystallography Open Database"}, "ground_state": {"method": "r²SCAN", "program": "our DFT code", "energy_above_hull_meV_per_atom": 0, "magnetic_order": "none"}, "notes_on_the_results": {"notes": ["VASP then ran HSE06 on five of the defect's structures and on the perfect cell, with the atoms held. Those are the states that were stable in r²SCAN or might become so, and the hybrid hasn't tested any other charge. The valence-band top is the perfect cell's highest level, moved by r²SCAN's step from its k-point to the true top, and the gap of 2.5 eV is HSE06's by our DFT code.", "As the Fermi level rises through the gap, the defect's charge goes from +1 to 0, then −1. (+1/0) lies 0.18 eV above the valence-band top and 2.32 eV below the conduction-band bottom. (0/−1) lies 0.46 eV above the valence-band top and 2.04 eV below the conduction-band bottom.", "Counting from the valence-band top, the study from r²SCAN's energies, in the same gap, has (+1/0) at 0.36 eV; (0/−1) at 0.65 eV.", "At a charge of −1, it has 4 Al at 2.04 to 2.24 Å and 3 Mg at 2.41 Å, where C had 4 Al at 2.00 to 2.19 Å and 3 Mg at 2.50 Å. At a charge of 0, with one unpaired electron and 38% of the atoms' spin on one B, it has 4 Al at 2.07 to 2.27 Å and 3 Mg at 2.42 to 2.47 Å, where C had 4 Al at 2.00 to 2.19 Å and 3 Mg at 2.50 Å. At a charge of +1, with two unpaired electrons and 35% of the atoms' spin on one B, it has 4 Al at 2.09 to 2.31 Å and 3 Mg at 2.49 Å, where C had 4 Al at 2.00 to 2.19 Å and 3 Mg at 2.50 Å.", "HSE06 often makes so wide a gap too narrow, by a few tenths of an eV or, in the widest, by over 2 eV, so levels may lie further from one edge or both than is given, and one just inside the true gap may be missed."]}, "run_times": {"this_property": ["Our DFT code, r²SCAN single point (5 atoms, 196 k-points): 5 s on 4 vCPUs (AMD EPYC).", "Our DFT code, HSE06 single point with band energies (5 atoms, 196 k-points, bands at 3 k-points): 16 s on 16 vCPUs (AMD EPYC).", "Our DFT code, r²SCAN single point with band energies (5 atoms, 375 k-points, bands at 4 k-points): 3 s on 4 vCPUs (Intel Xeon 6975P-C).", "Our DFT code, r²SCAN DFPT Γ-point phonons, permittivity and Born charges with their ground state (5 atoms, 196 k-points, further k-points of its own for the field's response): 10 s on 4 vCPUs (AMD EPYC 9R45).", "pydefect, finite-size charge corrections, 27 runs: 1 to 4 s each on 4 vCPUs (AMD EPYC), summing to 74 s.", "Its runs, timed or not, include those on the perfect crystal, and the semilocal search for the defect's structures."]}}